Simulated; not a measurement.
{"formula": "NbV2Pt", "space_group": "P4_2/mmc", "property": "Bader charges", "method": {"name": "r²SCAN, with Bader's analysis of the density", "program": "our DFT code", "known_error": "In our tests on over 100 crystals, our DFT code's and VASP's mean charges of an element differed by 0.01 e in the median, and by about 0.3 e at most, in perchlorates, where our DFT code's match a calculation with all the electrons."}, "notes": ["A Bader charge is not an oxidation state: in a salt it's usually smaller, and in an alloy it also counts how the atoms share the space.", "Our own script averages the atoms' charges, and gives any maximum of the density on a bond between two like atoms of a non-metal or metalloid to those atoms.", "Electrons between the atoms, as in an electride, count as an atom's unless the density has a maximum there.", "The values leave out spin–orbit coupling.", "The remaining notes are on the crystal's structure and ground state.", "r²SCAN can give a metal moments that are too large, or that the real one lacks, and can choose the wrong order."], "values": {"mean_charges_e": {"Nb": 0.76, "V": 0.73, "Pt": -2.23}, "mean_basin_volumes_Å3": {"Nb": 14.2, "V": 11.7, "Pt": 23.3}}, "structure": {"cell": {"a": 4.929, "c": 5.013}, "sites": [["Nb", "2e", 0, 0, 0.25], ["V", "4k", 0.251, 0.5, 0.5], ["Pt", "2c", 0, 0.5, 0]], "relaxed_in": "r²SCAN", "starting_structure": "a calculated one from the Open Quantum Materials Database"}, "ground_state": {"method": "r²SCAN", "program": "our DFT code", "energy_above_hull_meV_per_atom": 45, "magnetic_order": "antiferromagnetic"}, "run_times": {"this_property": ["Our DFT code, r²SCAN single point with Bader charges (8 atoms, 700 k-points, spin-polarised): 50 s on 16 vCPUs (Intel Xeon)."]}}